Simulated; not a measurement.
{"formula": "Rb2LiAlBi2", "space_group": "Ibam", "property": "Seebeck coefficient against doping and temperature", "of": {"carriers": "holes"}, "method": {"name": "Boltzmann equation at a constant relaxation time, on HSE06's bands with spin–orbit coupling, as our own script fitted them to its levels and r²SCAN's", "program": "The DFT code and BoltzTraP2 26.3.1", "known_error": "In our tests on 16 doped crystals with gaps under 1 eV in r²SCAN, it missed 66 measured coefficients by 20 μV/K in the median, and nine in ten by under 70. Our checks add no k-points between the lines that a note describes, so a value can occasionally be off by several times what they show, above all where many bands cross near an edge, as in a supercell."}, "notes": ["Each mass is that of one parabolic band with as many holes and the same conductivity or Seebeck coefficient. Those are of the holes alone, and count the undoped crystal's own among them.", "While one sign of carrier conducts, the coefficient depends on how the relaxation time changes with energy, and not on its length. The second set of values has scattering in proportion to the density of states, which in doped crystals missed measurements by more, nearly always falling short, and sometimes had the wrong sign.", "The highest power factor is sought among the dopings of 10¹⁷ to 10²¹ per cm³ that give the coefficient the carriers' own sign, and leave the Fermi level within 0.5 eV of the gap.", "Doping only moves the Fermi level in the static crystal's bands, which is crude at 10²¹ per cm³. Phonon drag and polarons are left out, and whether the crystal can be so doped or so heated isn't calculated.", "The remaining notes are on the crystal's structure and ground state.", "The ground state's two gaps alone don't show whether spin–orbit coupling has inverted the bands.", "Without spin–orbit coupling, the gap in r²SCAN+rVV10 of a compound of Pb, Bi or Po can be far wider than the real one, as it is in PbTe and Bi₂Te₃.", "With spin–orbit coupling a gap in r²SCAN+rVV10 is usually too narrow, unless the bands are inverted, so it needn't be nearer the real one than the gap without."], "caution": "Some of these results are doubtful; see the notes after them.", "structure": {"cell": {"a": 6.965, "b": 16.6, "c": 6.958}, "sites": [["Rb", "8j", 0.2332, 0.17, 0], ["Li", "4a", 0, 0, 0.25], ["Al", "4b", 0.5, 0, 0.25], ["Bi", "8j", 0.2282, 0.4065, 0]], "relaxed_in": "r²SCAN+rVV10", "starting_structure": "a calculated one, made by putting other elements into a structure from the Materials Project or the Crystallography Open Database and relaxing it with the learned potential PET-OMat"}, "values": {"net_doping_per_cm3": [1e+18, 1e+19, 1e+20, 1e+21], "seebeck_coefficient_microvolt_per_K": {"300 K": [436, 241, 64, 29], "600 K": [493, 306, 117, 51], "900 K": [123, 337, 166, 67]}, "seebeck_coefficient_with_scattering_by_density_of_states_microvolt_per_K": {"300 K": [402, 210, 41, 7], "600 K": [332, 270, 76, -14], "900 K": [-290, 177, 110, -19]}, "seebeck_coefficient_by_axis_microvolt_per_K": {"a": {"300 K": [435, 240, 63, 29], "600 K": [495, 304, 116, 51], "900 K": [202, 341, 165, 67]}, "b": {"300 K": [430, 236, 65, 74], "600 K": [351, 322, 157, 114], "900 K": [-374, 252, 261, 131]}, "c": {"300 K": [437, 242, 64, 24], "600 K": [496, 306, 117, 43], "900 K": [143, 337, 164, 60]}}, "conductivity_over_relaxation_time_1e18_per_ohm_m_s": {"300 K": [0.085, 0.85, 7.3, 21], "600 K": [0.073, 0.72, 6.0, 21], "900 K": [0.15, 0.57, 4.8, 20]}, "conductivity_over_relaxation_time_by_axis_1e18_per_ohm_m_s": {"a": {"300 K": [0.12, 1.2, 10, 28], "600 K": [0.1, 1.0, 8.5, 29], "900 K": [0.19, 0.8, 6.7, 28]}, "b": {"300 K": [0.0036, 0.035, 0.31, 4.0], "600 K": [0.0035, 0.031, 0.27, 4.0], "900 K": [0.039, 0.035, 0.29, 3.8]}, "c": {"300 K": [0.13, 1.3, 11, 30], "600 K": [0.11, 1.1, 9.4, 30], "900 K": [0.22, 0.88, 7.4, 29]}}, "undoped_seebeck_coefficient_microvolt_per_K": {"300 K": -509, "600 K": -207, "900 K": -70}, "undoped_seebeck_coefficient_with_scattering_by_density_of_states_microvolt_per_K": {"300 K": -921, "600 K": -476, "900 K": -322}, "undoped_seebeck_coefficient_by_axis_microvolt_per_K": {"a": {"300 K": null, "600 K": null, "900 K": null}, "b": {"300 K": null, "600 K": -545, "900 K": -414}, "c": {"300 K": -386, "600 K": -141, "900 K": null}}, "undoped_conductivity_over_relaxation_time_1e18_per_ohm_m_s": {"300 K": 2.7e-05, "600 K": 0.014, "900 K": 0.14}, "undoped_conductivity_over_relaxation_time_by_axis_1e18_per_ohm_m_s": {"a": {"300 K": 3e-05, "600 K": 0.016, "900 K": 0.17}, "b": {"300 K": null, "600 K": 0.0083, "900 K": 0.056}, "c": {"300 K": 3.4e-05, "600 K": 0.018, "900 K": 0.21}}, "undoped_carriers_of_each_sign_per_cm3": {"300 K": 70000000000000.0, "600 K": 5.5e+16, "900 K": 1.1e+18}, "fermi_level_below_the_valence_band_top_eV": {"300 K": [-0.07, 0.0, 0.11, 0.38], "600 K": [-0.19, -0.07, 0.09, 0.37], "900 K": [-0.3, -0.16, 0.05, 0.36]}, "conductivity_mass_in_electron_masses": {"300 K": [0.33, 0.33, 0.38, 1.4], "600 K": [0.39, 0.39, 0.47, 1.4], "900 K": [0.5, 0.51, 0.59, 1.4]}, "seebeck_mass_in_electron_masses": {"300 K": [0.64, 0.63, 0.47, 0.98], "600 K": [0.54, 0.53, 0.47, 0.86], "900 K": [0.53, 0.53, 0.51, 0.77]}, "highest_power_factor_over_relaxation_time_1e10_W_per_m_K2_s": {"300 K": 5.7, "600 K": 9.8, "900 K": 13}, "doping_at_that_power_factor_per_cm3": {"300 K": 3e+19, "600 K": 5e+19, "900 K": 9e+19}, "seebeck_coefficient_at_that_power_factor_microvolt_per_K": {"300 K": 165, "600 K": 177, "900 K": 178}, "gap_of_these_bands_eV": 0.55}, "ground_state": {"method": "r²SCAN+rVV10", "program": "dft", "energy_above_hull_meV_per_atom": 0, "magnetic_order": "none"}, "notes_on_the_results": {"notes": ["The bands are r²SCAN's, corrected by a fit to HSE06's own levels at 38 k-points. Near the edges the fit misses a point that is left out of it by about 5 meV, on average.", "The bands have a gap of 0.55 eV, against a gap of 0.54 eV in r²SCAN with spin–orbit coupling. HSE06 was made self-consistent on a thin k-mesh, which can widen a narrow gap by about 0.05 eV.", "Within 0.3 eV of their top, the valence bands have maxima at the zone-boundary point k = (0, 1, 0) (one valley). Here k is in the reciprocal axes of the conventional cell. Valleys with a barrier of under 15 meV between them count as one. Where two bands cross, the interpolation can make the crossing look like a valley.", "The sums count the calculated bands' states within 1.2 eV of the band edges, with BoltzTraP2's limit on the Fermi function's argument (fd._FD_XMAX) set to 60. For the second set, our script finds the mean squared velocity at each energy in bins of 0.005 meV, on up to eight randomly shifted k-meshes.", "BoltzTraP2 interpolated the bands from 249 k-points that symmetry leaves distinct, and misses further points near the edges by about 4 meV. The crystal's lattice planes lie up to 8.3 Å apart, so each k-point near a band edge was put on a line of 16 across the zone, at right angles to those planes. As a check, the sums were repeated with lines of half as many, and with a Fourier series that is smoother from one line to the next, each time with other random shifts. That changes the given tables of Seebeck coefficients and conductivities by 5% or less, with a coefficient's size taken as at least 86 μV/K and at most 500. Any that it changes by over 5%, or doesn't give, is null, as is an axis's coefficient wherever its conductivity is. So is any mass or power factor that rests on one, or itself changes by over 10%, or whose best doping isn't settled.", "The undoped crystal's own electrons and holes change the coefficient by 10 μV/K or more up to 10¹⁸ per cm³ at 600 K and up to 10¹⁹ at 900 K, and the second set's often at heavier doping and lower temperature too. Those values hang on the gap, and on giving electrons and holes the same relaxation time.", "The undoped values hang on the gap, and the coefficient above all on the assumption that electrons and holes have the same relaxation time. At 300 and 600 K they hold only for a perfect crystal, since a real one's defects can outnumber so few carriers.", "The values without an axis are for grains of all orientations side by side. It can conduct under 5% as well along b as it does at best, so the coefficient there is of little use, and a few carriers of the other sign can set it."]}, "run_times": {"this_property": ["r²SCAN single point, 2 runs (12 atoms): 8 s (32 k-points) and 10 s (120 k-points) on 4 vCPUs (Intel Xeon).", "r²SCAN single point with band energies (12 atoms, 32 k-points, bands at 60 k-points): 8 s on 16 vCPUs (Intel Xeon).", "r²SCAN single point with band energies, 2 runs (12 atoms, 32 k-points): 12 s (bands at 15 k-points) and 13 s (bands at 29 k-points) on 4 vCPUs (Intel Xeon).", "r²SCAN+SOC single point with band energies, 8 runs (12 atoms, 32 k-points): from 16 s (bands at 4 k-points) to 2.9 min (bands at 99 k-points) on 16 vCPUs, summing to 11 min.", "Gaussian-process model of a hybrid's correction to the bands, 3 runs: 1 to 2 s each on 4 vCPUs, summing to 4 s.", "HSE06+SOC single point with band energies, 2 runs (12 atoms, 9 k-points, light settings): 15 min (bands at 19 k-points) and 19 min (bands at 15 k-points) on 16 vCPUs (AMD EPYC).", "BoltzTraP2, band interpolation and Boltzmann transport, 3 runs (12 atoms, 5 bands): from 12 s to 18 s (both of those: 249 irreducible k-points) on 4 vCPUs (AMD EPYC), summing to 45 s.", "BoltzTraP2, band interpolation and search for valleys (12 atoms, 5 bands, 107 irreducible k-points): 8 s on 4 vCPUs (AMD EPYC).", "Together these used 12 vCPU-hours."]}}